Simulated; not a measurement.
{"formula": "BaCaMgAs2", "space_group": "Cmc2_1", "property": "Seebeck coefficient against doping and temperature", "of": {"carriers": "holes"}, "method": {"name": "Boltzmann equation at a constant relaxation time, on r²SCAN's bands with spin–orbit coupling and without rVV10", "program": "The DFT code and BoltzTraP2 26.3.1", "known_error": "In our tests on 18 doped crystals with gaps under 1 eV in r²SCAN, it missed 76 measured coefficients by 24 μV/K in the median, and nine in ten by under 100. Our checks add no k-points between the lines that a note describes, so a value can occasionally be off by several times what they show, above all where many bands cross near an edge, as in a supercell."}, "notes": ["Each mass is that of one parabolic band with as many holes and the same conductivity or Seebeck coefficient. Those are of the holes alone, and count the undoped crystal's own among them.", "The values without an axis are for grains of all orientations side by side.", "While one sign of carrier conducts, the coefficient depends on how the relaxation time changes with energy, and not on its length. The second set of values has scattering in proportion to the density of states, which in doped crystals missed measurements by more, nearly always falling short, and sometimes had the wrong sign.", "The highest power factor is sought among the dopings of 10¹⁷ to 10²¹ per cm³ that give the coefficient the carriers' own sign, and leave the Fermi level within 0.5 eV of the gap.", "Doping only moves the Fermi level in the static crystal's bands, which is crude at 10²¹ per cm³. Phonon drag and polarons are left out, and whether the crystal can be so doped or so heated isn't calculated."], "caution": "Some of these results are doubtful; see the notes after them.", "values": {"net_doping_per_cm3": [1e+18, 1e+19, 1e+20, 1e+21], "seebeck_coefficient_microvolt_per_K": {"300 K": [410, 220, 84, 29], "600 K": [521, 326, 157, 58], "900 K": [556, 396, 214, 86]}, "seebeck_coefficient_with_scattering_by_density_of_states_microvolt_per_K": {"300 K": [349, 160, 26, 5], "600 K": [441, 246, 77, 9], "900 K": [456, 307, 125, 17]}, "seebeck_coefficient_by_axis_microvolt_per_K": {"a": {"300 K": [416, 227, 91, 42], "600 K": [536, 342, 175, 82], "900 K": [493, 423, 244, 119]}, "b": {"300 K": [402, 211, 61, 63], "600 K": [494, 298, 124, 114], "900 K": [537, 379, 204, 150]}, "c": {"300 K": [410, 221, 86, 19], "600 K": [522, 327, 157, 41], "900 K": [578, 392, 208, 61]}}, "conductivity_over_relaxation_time_1e18_per_ohm_m_s": {"300 K": [0.063, 0.61, 4.9, 26], "600 K": [0.05, 0.49, 4.2, 25], "900 K": [0.042, 0.4, 3.6, 24]}, "conductivity_over_relaxation_time_by_axis_1e18_per_ohm_m_s": {"a": {"300 K": [0.03, 0.3, 2.6, 20], "600 K": [0.026, 0.26, 2.4, 19], "900 K": [0.026, 0.23, 2.2, 19]}, "b": {"300 K": [0.027, 0.26, 1.8, 6.3], "600 K": [0.019, 0.18, 1.4, 7.0], "900 K": [0.014, 0.13, 1.1, 7.7]}, "c": {"300 K": [0.13, 1.3, 10, 52], "600 K": [0.11, 1.0, 9.0, 49], "900 K": [0.086, 0.84, 7.6, 44]}}, "undoped_seebeck_coefficient_microvolt_per_K": {"600 K": -159, "900 K": -147}, "undoped_seebeck_coefficient_with_scattering_by_density_of_states_microvolt_per_K": {"600 K": -295, "900 K": -254}, "undoped_seebeck_coefficient_by_axis_microvolt_per_K": {"a": {"600 K": -701, "900 K": -509}, "b": {"600 K": -167, "900 K": -157}, "c": {"600 K": 516, "900 K": 334}}, "undoped_conductivity_over_relaxation_time_1e18_per_ohm_m_s": {"600 K": 0.00031, "900 K": 0.013}, "undoped_conductivity_over_relaxation_time_by_axis_1e18_per_ohm_m_s": {"a": {"600 K": 0.00046, "900 K": 0.02}, "b": {"600 K": 0.00012, "900 K": 0.0045}, "c": {"600 K": 0.00037, "900 K": 0.015}}, "undoped_carriers_of_each_sign_per_cm3": {"600 K": 2600000000000000.0, "900 K": 1.3e+17}, "fermi_level_below_the_valence_band_top_eV": {"300 K": [-0.06, 0.01, 0.12, 0.37], "600 K": [-0.18, -0.06, 0.09, 0.36], "900 K": [-0.34, -0.16, 0.04, 0.34]}, "conductivity_mass_in_electron_masses": {"300 K": [0.45, 0.46, 0.58, 1.1], "600 K": [0.56, 0.57, 0.66, 1.1], "900 K": [0.7, 0.71, 0.78, 1.2]}, "seebeck_mass_in_electron_masses": {"300 K": [0.52, 0.53, 0.63, 0.95], "600 K": [0.62, 0.63, 0.7, 0.98], "900 K": [0.72, 0.73, 0.78, 1.0]}, "highest_power_factor_over_relaxation_time_1e10_W_per_m_K2_s": {"300 K": 3.6, "600 K": 11, "900 K": 20}, "doping_at_that_power_factor_per_cm3": {"300 K": 4e+19, "600 K": 2e+20, "900 K": 4e+20}, "seebeck_coefficient_at_that_power_factor_microvolt_per_K": {"300 K": 127, "600 K": 122, "900 K": 133}, "gap_of_these_bands_eV": 0.97}, "structure": {"cell": {"a": 4.451, "b": 17.702, "c": 7.095}, "sites": [["Ba", "4a", 0, 0.1983, 0], ["Ca", "4a", 0, 0.0257, 0.2939], ["Mg", "4a", 0, 0.4071, 0.127], ["As", "4a", 0, 0.1631, 0.5312], ["As", "4a", 0, 0.4455, 0.5034]], "relaxed_in": "r²SCAN+rVV10", "starting_structure": "a calculated one from the Open Quantum Materials Database"}, "ground_state": {"method": "r²SCAN+rVV10", "program": "dft", "energy_above_hull_meV_per_atom": 0, "magnetic_order": "none"}, "notes_on_the_results": {"notes": ["The undoped crystal's own electrons and holes change the coefficient by 10 μV/K or more up to 10¹⁸ per cm³ at 900 K, and the second set's often at heavier doping and lower temperature too. Those values hang on the gap, and on giving electrons and holes the same relaxation time. r²SCAN usually makes a gap too narrow. HSE06 gives these bands a gap of 1.19 eV.", "The bands have a gap of 0.97 eV, against a gap of 1.00 eV without spin–orbit coupling.", "Within 0.3 eV of their top, the valence bands have maxima at Γ (one valley) and at Γ (one valley, 0.28 eV lower).", "The sums count the calculated bands' states within 1.2 eV of the band edges, with BoltzTraP2's limit on the Fermi function's argument (fd._FD_XMAX) set to 60. For the second set, our script finds the mean squared velocity at each energy in bins of 0.005 meV, on up to eight randomly shifted k-meshes.", "BoltzTraP2 interpolated the bands from 380 k-points that symmetry leaves distinct, and misses further points near the edges by about 1 meV. The crystal's lattice planes lie up to 8.9 Å apart, so each k-point near a band edge was put on a line of 16 across the zone, at right angles to those planes. As a check, the sums were repeated with lines of half as many, and with a Fourier series that is smoother from one line to the next, each time with other random shifts. That changes the given tables of Seebeck coefficients and conductivities by 1% or less, with a coefficient's size taken as at least 86 μV/K and at most 500.", "The undoped values hang on the gap, and the coefficient above all on the assumption that electrons and holes have the same relaxation time. At 600 K they hold only for a perfect crystal, since a real one's defects can outnumber so few carriers. At 300 K so few carriers cross the gap that they aren't given.", "The remaining notes are on the crystal's structure and ground state.", "At its size, the gap in r²SCAN+rVV10 is typically 20 to 40% too narrow, by our tests, and can be under half the real one."]}, "run_times": {"this_property": ["r²SCAN single point, 2 runs (10 atoms): 11 s (36 k-points) and 25 s (160 k-points) on 4 vCPUs (AMD EPYC).", "r²SCAN single point with band energies (10 atoms, 120 k-points, bands at 83 k-points): 16 s on 16 vCPUs (AMD EPYC).", "r²SCAN single point with band energies (10 atoms, 120 k-points, bands at 8 k-points): 22 s on 4 vCPUs (AMD EPYC).", "r²SCAN+SOC single point with band energies, 3 runs (10 atoms, 80 k-points): from 27 s (bands at 37 k-points) to 44 s (bands at 86 k-points) on 16 vCPUs (AMD EPYC), summing to 1.8 min.", "r²SCAN+SOC single point with band energies (10 atoms, 80 k-points, bands at 195 k-points): 3.0 min on 16 vCPUs (Intel Xeon).", "BoltzTraP2, band interpolation and Boltzmann transport, 3 runs (10 atoms, 18 bands): from 12 s to 13 s (both of those: 380 irreducible k-points) on 4 vCPUs (AMD EPYC), summing to 38 s.", "BoltzTraP2, band interpolation and search for valleys (10 atoms, 18 bands, 191 irreducible k-points): 4 s on 4 vCPUs (AMD EPYC).", "Together these used 87 vCPU-minutes."]}}